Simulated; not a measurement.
{"formula": "Mg3BiN", "space_group": "C2/m", "property": "Bader charges", "method": {"name": "r²SCAN, with Bader's analysis of the density", "program": "our DFT code", "known_error": "In our tests on over 100 crystals, our DFT code's and VASP's mean charges of an element differed by 0.01 e in the median, and by about 0.3 e at most, in perchlorates, where our DFT code's match a calculation with all the electrons."}, "notes": ["Sites are numbered by element in the order of the structure's list, and are given only where an element's atoms differ by 0.05 e or more.", "A Bader charge is not an oxidation state: in a salt it's usually smaller, and in an alloy it also counts how the atoms share the space.", "Our own script averages the atoms' charges, and gives any maximum of the density on a bond between two like atoms of a non-metal or metalloid to those atoms.", "Electrons between the atoms, as in an electride, count as an atom's unless the density has a maximum there.", "The values leave out spin–orbit coupling."], "values": {"mean_charges_e": {"Mg": 1.47, "Bi": -1.88, "N": -2.53}, "charges_of_unlike_sites_e": {"Mg1": 1.65, "Mg2": 1.13, "Mg3": 1.63}, "mean_basin_volumes_Å3": {"Mg": 8.6, "Bi": 49.5, "N": 21.8}}, "structure": {"cell": {"a": 21.353, "b": 3.319, "c": 5.504, "beta": 95.66}, "sites": [["Mg", "4i", 0.0476, 0, 0.3494], ["Mg", "4i", 0.1922, 0, 0.7421], ["Mg", "4i", 0.4519, 0, 0.1454], ["Bi", "4i", 0.3318, 0, 0.7682], ["N", "2a", 0, 0, 0], ["N", "2d", 0, 0.5, 0.5]], "relaxed_in": "r²SCAN", "starting_structure": "a calculated one from the Alexandria database"}, "ground_state": {"method": "r²SCAN", "program": "our DFT code", "energy_above_hull_meV_per_atom": 129, "magnetic_order": "none"}, "notes_on_the_results": {"notes": ["The remaining notes are on the crystal's structure and ground state.", "The crystal lies 129 meV per atom above another structure of this formula, one built by analogy with a form of Mg₃SbN, in space group Pm-3m."]}, "run_times": {"this_property": ["Our DFT code, r²SCAN single point with Bader charges (10 atoms, 512 k-points): 12 s on 16 vCPUs (Intel Xeon)."]}}